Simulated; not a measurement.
{"formula": "GdScO3", "space_group": "R-3", "property": "Bader charges", "method": {"name": "r²SCAN, with Bader's analysis of the density", "program": "our DFT code", "known_error": "In our tests on over 100 crystals, our DFT code's and VASP's mean charges of an element differed by 0.01 e in the median, and by about 0.3 e at most, in perchlorates, where our DFT code's match a calculation with all the electrons."}, "notes": ["A Bader charge is not an oxidation state: in a salt it's usually smaller, and in an alloy it also counts how the atoms share the space.", "Our own script averages the atoms' charges, and gives any maximum of the density on a bond between two like atoms of a non-metal or metalloid to those atoms.", "The remaining notes are on the crystal's structure and ground state.", "The gap in r²SCAN is typically 20 to 30% too narrow, by our tests.", "r²SCAN can choose the wrong magnetic order, or give one to a crystal that really has none."], "structure": {"cell": {"a": 5.583, "c": 14.856}, "sites": [["Gd", "6c", 0, 0, 0.1352], ["Sc", "6c", 0, 0, 0.3509], ["O", "18f", 0.0266, 0.3072, 0.2539]], "relaxed_in": "r²SCAN", "starting_structure": "a calculated one from the Open Quantum Materials Database"}, "values": {"mean_charges_e": {"Gd": 2.12, "Sc": 2.1, "O": -1.4}, "mean_basin_volumes_Å3": {"Gd": 14.8, "Sc": 8.6, "O": 14.5}}, "ground_state": {"method": "r²SCAN", "program": "our DFT code", "energy_above_hull_meV_per_atom": 73, "magnetic_order": "antiferromagnetic"}, "notes_on_the_results": {"notes": ["The remaining notes are on the crystal's structure and ground state.", "The crystal lies 73 meV per atom above another structure of this formula, a measured one (COD 1539552) in space group Pnma."]}, "run_times": {"this_property": ["Our DFT code, r²SCAN single point with Bader charges (10 atoms, 7×7×7 k-mesh, spin-polarised): 22 s on 16 vCPUs (AMD EPYC)."]}}